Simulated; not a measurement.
{"material": "NbGe₂ on AlSb(001)", "family": "semiconductors under one contact", "design": {"semiconductor": "AlSb", "face": "(001)", "contact": "NbGe2"}, "name": "NbGe₂ on AlSb(001)", "semiconductor": "AlSb", "semiconductor_face": "(001)", "contact": "NbGe2", "contact_structure": "CrSi₂ type", "contact_space_group": "P6_222", "spin": "none, so any magnetic order is left out", "terminating_element": null, "segregated_element": null, "method": "Periodic cells of alternating semiconductor and contact, each with two interfaces and its own orientation of the contact, which takes the strain. The learned potential PET-MAD chose each cell's endings and arrangement. Our DFT code then relaxed all but the semiconductor's middle in r²SCAN (PAW, 480 eV). A barrier joins r²SCAN's Fermi level to the bulk's HSE06 band edges through the electrostatic potential in that middle, with spin–orbit coupling in the valence edge. It and the interface energy are means of the cell's two interfaces. The interface energy is against the bulk semiconductor and the strained contact, whose strain energy is the learned potential's, at the chemical potentials given, which are in the middle of any range that is left free, and against the pure element for any added atoms. That with no reservoir has each cell at the potentials that favour it least, of those that the two crystals allow. A relaxation has settled once its forces are under 0.12 eV/Å and the next step promises under 0.03 eV, or once they are under 0.35 eV/Å and two steps have gained under 0.03 eV.", "check_against_measurements": {"summary": "The calculated electron barriers were compared with 84 published values, for cleanly laid metals and a few silicides on 16 semiconductors, and their difference between two semiconductors under one contact was 0.42 eV off (root mean square), or 0.38 eV without two partly finished cases. Diamond, SiC, GaN and ZnO were then set aside, as their barriers had been 0.6 to 1.2 eV off in separate checks of changing the contact, and on the other eleven it was 0.30 eV off, against 0.58 eV for predicting none, with barriers that were 0.16 eV too low on average, and nearly 0.4 eV on ZnS, ZnTe and CdTe. The difference between two contacts on one III–V crystal was worse than predicting none, and so was that between two nitrides or other such compounds on Si or Ge. On Ge, counting a later comparison, six of the seven contacts that were calculated under 0.35 eV measure 0.49 to 0.60. The ordered alloys, InAs, GaSb, AlSb, AlP, BP, BAs, BeTe, CdSe, the polar faces of CdS, compound contacts on any of these but Si and Ge, hole barriers, interface energies and the effect of changing the face are unchecked.", "properties": {"electron barrier": {"bar": "missed, with an error in a change of 0.42 eV, against a bar of 0.40 and 1.50 for predicting no change, once two partly finished cases are counted", "least_change_taken_as_resolved": "0.45 eV"}}, "failed": {"a barrier's change between two contacts on one III–V crystal": "an error in a change of 0.22 eV, against a bar of 0.40 and 0.17 for predicting no change", "a barrier's change between two nitrides or other such compounds on Si or Ge": "an error in a change of 0.36 eV, against a bar of 0.40 and 0.26 for predicting no change"}}, "notes": ["with one cell, the barrier is that of the arrangement found, and another search could give a different one", "every interface is clean and at 0 K; the search lets the outer 3 to 4 Å of each crystal mix, which for a reactive metal can take up most or all of the contact, as that may be only 11 Å thick", "the search is short and can miss the lowest arrangement, and the barriers have no image lowering or band bending", "the k-mesh is shifted to leave out the zone's centre, so states at a band's very edge aren't sampled; a negative barrier means that the Fermi level lies in the band, and its size is rough", "VASP supplied the band edges' small steps from the k-mesh to the true extrema, and the spin–orbit shift"], "electron_barrier_eV": 0.98, "hole_barrier_eV": 0.59, "hse06_band_gap_eV": 1.57, "interface_energy_J_per_m2": 1.29, "interface_energy_with_no_reservoir_J_per_m2": 1.37, "values_are": "means over the cells", "cells_without_a_result": 0, "barrier_standard_error_eV": 0.14, "barrier_standard_error_is": "from the 0.14 eV by which such a contact's cells usually scatter", "chemical_potentials_against_the_elements_eV": {"Al": -0.27, "Sb": -0.27, "Nb": -0.49, "Ge": -0.25}, "cells": [{"contact_face": "(0001)", "contact_strains_percent": [5.3, 1.4], "area_angstrom2": 114.6, "formula": "Al54Ge58Nb30Sb56", "electron_barrier_eV": 0.98, "hole_barrier_eV": 0.59, "interface_energy_J_per_m2": 1.29, "k_mesh": [4, 2, 1], "largest_force_eV_per_angstrom": 0.087, "relaxation_settled": true, "thickest_mixed_layer_angstrom": 0.1, "contact_atoms": 88, "contact_atoms_over_3.6_angstrom_from_the_semiconductors": 53, "structure_from_the_learned_potential": {"lattice_angstrom": [[-8.74, 0.0, 0.0], [-4.37, -13.11, 0.0], [-2.515, -0.586, 41.428]], "species": ["Nb", "Nb", "Nb", "Ge", "Ge", "Ge", "Nb", "Ge", "Nb", "Ge", "Ge", "Ge", "Ge", "Ge", "Ge", "Ge", "Ge", "Ge", "Nb", "Ge", "Nb", "Nb", "Nb", "Nb", "Ge", "Ge", "Ge", "Ge", "Ge", "Ge", "Sb", "Sb", "Sb", "Sb", "Sb", "Sb", "Sb", "Sb", "Al", "Al", "Al", "Al", "Al", "Al", "Sb", "Sb", "Sb", "Sb", "Sb", "Sb", "Al", "Al", "Al", "Al", "Al", "Al", "Sb", "Sb", "Sb", "Sb", "Sb", "Sb", "Al", "Al", "Al", "Al", "Al", "Al", "Sb", "Sb", "Sb", "Sb", "Sb", "Sb", "Al", "Al", "Al", "Al", "Al", "Al", "Sb", "Sb", "Sb", "Sb", "Sb", "Sb", "Al", "Al", "Al", "Al", "Al", "Al", "Sb", "Sb", "Sb", "Sb", "Sb", "Sb", "Al", "Al", "Al", "Al", "Al", "Al", "Sb", "Sb", "Sb", "Sb", "Sb", "Sb", "Al", "Al", "Al", "Al", "Al", "Al", "Sb", "Sb", "Sb", "Sb", "Sb", "Sb", "Al", "Al", "Al", "Al", "Al", "Al", "Sb", "Sb", "Sb", "Sb", "Sb", "Sb", "Al", "Al", "Al", "Al", "Al", "Ge", "Al", "Ge", "Ge", "Ge", "Ge", "Nb", "Ge", "Ge", "Nb", "Nb", "Nb", "Ge", "Nb", "Nb", "Nb", "Nb", "Ge", "Ge", "Ge", "Ge", "Ge", "Ge", "Ge", "Ge", "Ge", "Nb", "Nb", "Ge", "Ge", "Ge", "Ge", "Ge", "Ge", "Ge", "Ge", "Ge", "Ge", "Ge", "Nb", "Nb", "Nb", "Nb", "Nb", "Ge", "Ge", "Ge", "Ge", "Ge", "Ge", "Ge", "Ge", "Ge", "Ge", "Nb", "Nb", "Nb", "Nb", "Nb"], "cartesian_positions_angstrom": [[-4.361, -2.733, -18.033], [-8.743, -0.032, -18.013], [-8.751, -5.261, -18.02], [-5.805, -5.306, -18.008], [-11.614, -10.526, -17.992], [-5.864, -10.565, -17.99], [-4.366, -7.922, -17.988], [-10.251, -7.994, -17.996], [-8.732, -10.548, -17.982], [-2.889, -5.242, -17.994], [-7.32, -2.693, -17.998], [-1.454, -2.736, -17.996], [-2.877, 0.028, -17.984], [-7.22, -7.988, -17.979], [-5.842, -0.001, -17.97], [-5.865, -2.374, -15.884], [-7.208, -5.706, -15.868], [-2.866, -2.339, -15.867], [-4.367, -10.577, -15.844], [-10.26, -5.741, -15.842], [-8.733, -7.969, -15.823], [-4.366, -5.372, -15.774], [-4.37, -0.058, -15.754], [-8.739, -2.459, -15.753], [-11.603, -13.077, -15.731], [-5.87, -13.078, -15.728], [-7.223, -10.451, -15.682], [-10.241, -10.479, -15.688], [-2.922, -8.056, -15.61], [-5.808, -8.054, -15.618], [-2.074, -3.974, -14.018], [-6.645, -3.977, -13.998], [-4.364, -6.794, -13.321], [-8.744, -11.394, -13.173], [-8.74, -7.171, -13.176], [-8.744, -1.224, -13.124], [-4.372, -11.362, -13.104], [-4.381, -1.19, -13.072], [-6.565, -6.613, -11.725], [-10.913, -6.614, -11.718], [-6.586, -1.99, -11.628], [-2.17, -1.983, -11.632], [-6.536, -11.034, -11.554], [-10.952, -11.039, -11.551], [-2.185, -4.332, -10.184], [-6.55, -4.337, -10.179], [-6.552, -8.766, -10.106], [-10.926, -8.768, -10.104], [-10.923, -13.094, -9.867], [-6.566, -13.09, -9.869], [-8.739, -4.364, -8.588], [-4.366, -4.371, -8.584], [-8.739, -8.738, -8.542], [-4.37, -8.754, -8.533], [-4.375, -13.104, -8.38], [-8.744, -13.106, -8.371], [-8.74, -6.541, -7.001], [-8.74, -2.231, -6.95], [-4.369, -6.55, -7.001], [-4.369, -2.237, -6.946], [-8.739, -10.879, -6.928], [-4.37, -10.888, -6.922], [-6.555, -10.925, -5.408], [-6.555, -6.555, -5.408], [-10.925, -10.925, -5.408], [-2.185, -6.555, -5.408], [-2.185, -2.185, -5.408], [-6.555, -2.185, -5.408], [-6.555, -8.74, -3.863], [-6.555, -4.37, -3.863], [-10.925, -8.74, -3.863], [-2.185, -4.37, -3.863], [-6.555, -13.11, -3.863], [-10.925, -13.11, -3.863], [0.0, 0.0, -2.318], [-4.37, -8.74, -2.318], [-4.37, 0.0, -2.318], [-8.74, -8.74, -2.318], [-8.74, -4.37, -2.318], [-4.37, -4.37, -2.318], [-4.37, -10.925, -0.772], [-4.37, -6.555, -0.772], [-8.74, -10.925, -0.772], [-8.74, -6.555, -0.772], [-8.74, -2.185, -0.772], [-4.37, -2.185, -0.772], [-6.555, -2.185, 0.772], [-10.925, -10.925, 0.772], [-2.185, -2.185, 0.772], [-6.555, -10.925, 0.772], [-6.555, -6.555, 0.772], [-10.925, -6.555, 0.772], [-10.925, -13.11, 2.318], [-10.925, -8.74, 2.318], [-6.555, -13.11, 2.318], [-6.555, -8.74, 2.318], [-6.555, -4.37, 2.318], [-2.185, -4.37, 2.318], [-4.37, -4.37, 3.863], [-4.37, 0.0, 3.863], [-8.74, -4.37, 3.863], [0.0, 0.0, 3.863], [-4.37, -8.74, 3.863], [-8.74, -8.74, 3.863], [-4.37, -2.185, 5.408], [-8.74, -10.925, 5.408], [-8.74, -2.185, 5.408], [-4.37, -10.925, 5.408], [-4.37, -6.555, 5.408], [-8.74, -6.555, 5.408], [-2.207, -6.516, 6.967], [-2.21, -2.133, 6.973], [-6.537, -6.603, 6.946], [-6.533, -2.145, 6.922], [-10.932, -10.944, 6.943], [-6.551, -10.984, 6.948], [-6.436, -4.362, 8.378], [-10.972, -8.75, 8.478], [-2.228, -4.313, 8.519], [-6.532, 0.0, 8.516], [-6.498, -8.817, 8.502], [-6.586, -13.088, 8.61], [-8.635, -4.244, 9.808], [-8.744, -8.824, 9.927], [-8.704, -0.074, 10.076], [-4.356, -8.935, 10.134], [-4.404, -4.348, 10.143], [-8.793, -13.034, 10.197], [-8.629, -6.483, 11.16], [-4.371, -6.696, 11.612], [-8.608, -2.28, 11.606], [-4.65, -2.152, 11.69], [-9.175, -10.753, 11.701], [-4.211, -11.134, 11.811], [-2.034, -5.82, 12.572], [-2.292, -3.018, 12.646], [-6.754, -11.096, 12.737], [-6.687, -5.978, 12.887], [-7.611, -1.618, 14.204], [-6.448, -3.982, 14.296], [-3.255, -9.76, 14.41], [-10.585, -12.458, 14.466], [-10.555, -7.462, 14.51], [-7.65, -12.644, 14.498], [-6.02, -9.542, 14.526], [-4.617, -1.965, 14.571], [-3.425, -4.58, 14.595], [-7.734, -7.414, 14.581], [-9.02, -9.893, 14.581], [-4.725, -12.369, 14.598], [-4.634, -7.154, 14.613], [-1.6, -1.761, 14.656], [-9.218, -4.658, 14.64], [-11.248, -11.126, 16.766], [-2.491, -5.9, 16.758], [-6.906, -3.239, 16.776], [-5.51, -5.781, 16.653], [-5.472, -0.607, 16.699], [-5.402, -11.038, 16.719], [-8.31, -0.668, 16.714], [-8.314, -11.21, 16.71], [-3.942, -8.53, 16.755], [-9.767, -3.228, 16.747], [-8.358, -5.956, 16.74], [-9.793, -8.57, 16.773], [-2.523, -0.618, 16.835], [-6.887, -8.523, 16.839], [-3.982, -3.253, 16.78], [-1.007, -0.64, 18.982], [-9.764, -11.153, 18.969], [-5.375, -8.508, 19.001], [-9.783, -5.913, 18.998], [-5.423, -3.251, 18.99], [-3.991, -11.12, 18.976], [-8.369, -8.506, 19.015], [-4.023, -5.882, 18.936], [-8.368, -3.253, 18.997], [-4.02, -0.626, 19.011], [-6.884, -0.634, 19.019], [-6.878, -11.128, 18.996], [-11.246, -8.502, 19.024], [-6.886, -5.888, 19.0], [-2.512, -3.251, 19.004], [-7.596, -12.43, 21.207], [-11.967, -9.831, 21.215], [-7.579, -7.21, 21.214], [-3.243, -4.601, 21.165], [-7.606, -1.94, 21.238], [-10.53, -12.419, 21.21], [-6.166, -9.82, 21.219], [-10.528, -7.212, 21.246], [-6.149, -4.575, 21.184], [-1.798, -1.93, 21.212], [-4.692, -12.438, 21.212], [-9.069, -9.832, 21.205], [-4.685, -7.184, 21.218], [-9.072, -4.575, 21.224], [-4.706, -1.957, 21.232]]}, "structure_relaxed_in_r2scan": {"lattice_angstrom": [[-8.74, 0.0, 0.0], [-4.37, -13.11, 0.0], [-2.481, -0.569, 41.435]], "species": ["Nb", "Nb", "Nb", "Ge", "Ge", "Ge", "Nb", "Ge", "Nb", "Ge", "Ge", "Ge", "Ge", "Ge", "Ge", "Ge", "Ge", "Ge", "Nb", "Ge", "Nb", "Nb", "Nb", "Nb", "Ge", "Ge", "Ge", "Ge", "Ge", "Ge", "Sb", "Sb", "Sb", "Sb", "Sb", "Sb", "Sb", "Sb", "Al", "Al", "Al", "Al", "Al", "Al", "Sb", "Sb", "Sb", "Sb", "Sb", "Sb", "Al", "Al", "Al", "Al", "Al", "Al", "Sb", "Sb", "Sb", "Sb", "Sb", "Sb", "Al", "Al", "Al", "Al", "Al", "Al", "Sb", "Sb", "Sb", "Sb", "Sb", "Sb", "Al", "Al", "Al", "Al", "Al", "Al", "Sb", "Sb", "Sb", "Sb", "Sb", "Sb", "Al", "Al", "Al", "Al", "Al", "Al", "Sb", "Sb", "Sb", "Sb", "Sb", "Sb", "Al", "Al", "Al", "Al", "Al", "Al", "Sb", "Sb", "Sb", "Sb", "Sb", "Sb", "Al", "Al", "Al", "Al", "Al", "Al", "Sb", "Sb", "Sb", "Sb", "Sb", "Sb", "Al", "Al", "Al", "Al", "Al", "Al", "Sb", "Sb", "Sb", "Sb", "Sb", "Sb", "Al", "Al", "Al", "Al", "Al", "Ge", "Al", "Ge", "Ge", "Ge", "Ge", "Nb", "Ge", "Ge", "Nb", "Nb", "Nb", "Ge", "Nb", "Nb", "Nb", "Nb", "Ge", "Ge", "Ge", "Ge", "Ge", "Ge", "Ge", "Ge", "Ge", "Nb", "Nb", "Ge", "Ge", "Ge", "Ge", "Ge", "Ge", "Ge", "Ge", "Ge", "Ge", "Ge", "Nb", "Nb", "Nb", "Nb", "Nb", "Ge", "Ge", "Ge", "Ge", "Ge", "Ge", "Ge", "Ge", "Ge", "Ge", "Nb", "Nb", "Nb", "Nb", "Nb"], "cartesian_positions_angstrom": [[-4.374, -2.701, -18.016], [-8.734, -0.025, -17.938], [-8.755, -5.323, -18.008], [-5.829, -5.31, -17.974], [-11.604, -10.52, -17.97], [-5.876, -10.569, -17.959], [-4.371, -7.94, -17.96], [-10.261, -8.013, -17.974], [-8.726, -10.542, -17.965], [-2.891, -5.232, -17.966], [-7.295, -2.693, -17.956], [-1.47, -2.76, -17.962], [-2.881, 0.032, -17.957], [-7.235, -7.983, -17.97], [-5.841, -0.027, -17.954], [-5.844, -2.408, -15.832], [-7.223, -5.721, -15.843], [-2.873, -2.344, -15.828], [-4.359, -10.613, -15.844], [-10.294, -5.786, -15.826], [-8.748, -7.991, -15.838], [-4.378, -5.382, -15.807], [-4.366, -0.068, -15.754], [-8.743, -2.41, -15.784], [-11.55, -13.116, -15.687], [-5.916, -13.121, -15.688], [-7.185, -10.456, -15.626], [-10.262, -10.549, -15.665], [-2.915, -8.041, -15.602], [-5.82, -8.018, -15.621], [-2.018, -3.98, -14.007], [-6.695, -4.0, -13.966], [-4.363, -6.798, -13.313], [-8.725, -11.349, -13.169], [-8.719, -7.155, -13.176], [-8.739, -1.236, -13.097], [-4.367, -11.372, -13.083], [-4.392, -1.199, -13.072], [-6.547, -6.606, -11.715], [-10.906, -6.581, -11.735], [-6.573, -1.988, -11.623], [-2.186, -1.992, -11.648], [-6.537, -11.029, -11.562], [-10.928, -11.025, -11.574], [-2.198, -4.319, -10.183], [-6.544, -4.327, -10.175], [-6.546, -8.764, -10.104], [-10.918, -8.751, -10.125], [-10.918, -13.075, -9.878], [-6.566, -13.09, -9.885], [-8.743, -4.358, -8.59], [-4.369, -4.367, -8.573], [-8.738, -8.738, -8.547], [-4.359, -8.75, -8.544], [-4.373, -13.096, -8.394], [-8.74, -13.1, -8.382], [-8.741, -6.54, -6.999], [-8.74, -2.221, -6.951], [-4.369, -6.552, -6.994], [-4.37, -2.226, -6.944], [-8.74, -10.879, -6.93], [-4.369, -10.886, -6.927], [-6.555, -10.925, -5.408], [-6.555, -6.555, -5.408], [-10.925, -10.925, -5.408], [-2.185, -6.555, -5.408], [-2.185, -2.185, -5.408], [-6.555, -2.185, -5.408], [-6.555, -8.74, -3.863], [-6.555, -4.37, -3.863], [-10.925, -8.74, -3.863], [-2.185, -4.37, -3.863], [-6.555, -13.11, -3.863], [-10.925, -13.11, -3.863], [0.0, 0.0, -2.318], [-4.37, -8.74, -2.318], [-4.37, 0.0, -2.318], [-8.74, -8.74, -2.318], [-8.74, -4.37, -2.318], [-4.37, -4.37, -2.318], [-4.37, -10.925, -0.772], [-4.37, -6.555, -0.772], [-8.74, -10.925, -0.772], [-8.74, -6.555, -0.772], [-8.74, -2.185, -0.772], [-4.37, -2.185, -0.772], [-6.555, -2.185, 0.772], [-10.925, -10.925, 0.772], [-2.185, -2.185, 0.772], [-6.555, -10.925, 0.772], [-6.555, -6.555, 0.772], [-10.925, -6.555, 0.772], [-10.925, -13.11, 2.318], [-10.925, -8.74, 2.318], [-6.555, -13.11, 2.318], [-6.555, -8.74, 2.318], [-6.555, -4.37, 2.318], [-2.185, -4.37, 2.318], [-4.37, -4.37, 3.863], [-4.37, 0.0, 3.863], [-8.74, -4.37, 3.863], [0.0, 0.0, 3.863], [-4.37, -8.74, 3.863], [-8.74, -8.74, 3.863], [-4.37, -2.185, 5.408], [-8.74, -10.925, 5.408], [-8.74, -2.185, 5.408], [-4.37, -10.925, 5.408], [-4.37, -6.555, 5.408], [-8.74, -6.555, 5.408], [-2.208, -6.538, 6.966], [-2.211, -2.131, 6.966], [-6.545, -6.615, 6.945], [-6.537, -2.146, 6.927], [-10.931, -10.944, 6.957], [-6.556, -10.971, 6.953], [-6.472, -4.375, 8.36], [-11.006, -8.757, 8.501], [-2.256, -4.319, 8.475], [-6.531, -0.003, 8.533], [-6.563, -8.817, 8.517], [-6.591, -13.084, 8.594], [-8.674, -4.245, 9.78], [-8.794, -8.812, 9.987], [-8.722, -0.084, 10.08], [-4.417, -8.953, 10.132], [-4.43, -4.331, 10.09], [-8.776, -13.052, 10.21], [-8.74, -6.44, 11.203], [-4.467, -6.666, 11.529], [-8.676, -2.302, 11.595], [-4.669, -2.182, 11.664], [-9.238, -10.784, 11.737], [-4.275, -11.135, 11.83], [-2.188, -5.862, 12.646], [-2.345, -3.051, 12.671], [-6.806, -11.088, 12.768], [-6.724, -5.963, 12.858], [-7.593, -1.675, 14.148], [-6.422, -4.019, 14.328], [-3.213, -9.661, 14.416], [-10.527, -12.586, 14.488], [-10.49, -7.374, 14.581], [-7.582, -12.74, 14.45], [-5.991, -9.52, 14.502], [-4.579, -1.976, 14.584], [-3.516, -4.58, 14.57], [-7.693, -7.421, 14.559], [-8.988, -9.848, 14.61], [-4.674, -12.383, 14.634], [-4.584, -7.133, 14.61], [-1.518, -1.826, 14.657], [-9.188, -4.65, 14.723], [-11.206, -11.131, 16.701], [-2.454, -5.851, 16.766], [-6.897, -3.281, 16.793], [-5.432, -5.794, 16.663], [-5.393, -0.624, 16.736], [-5.361, -11.012, 16.7], [-8.278, -0.66, 16.73], [-8.27, -11.225, 16.68], [-3.945, -8.523, 16.758], [-9.751, -3.224, 16.792], [-8.31, -5.977, 16.749], [-9.748, -8.54, 16.794], [-2.49, -0.61, 16.84], [-6.856, -8.517, 16.854], [-3.95, -3.241, 16.801], [-0.971, -0.642, 19.002], [-9.724, -11.154, 18.952], [-5.339, -8.522, 19.02], [-9.726, -5.914, 19.007], [-5.385, -3.254, 19.006], [-3.956, -11.08, 18.973], [-8.342, -8.478, 19.036], [-3.986, -5.849, 18.959], [-8.342, -3.221, 19.027], [-3.981, -0.587, 19.034], [-6.852, -0.632, 19.03], [-6.85, -11.123, 19.004], [-11.214, -8.512, 19.036], [-6.851, -5.865, 19.007], [-2.492, -3.22, 19.041], [-7.586, -12.418, 21.245], [-11.959, -9.824, 21.241], [-7.572, -7.196, 21.247], [-3.226, -4.586, 21.201], [-7.602, -1.917, 21.254], [-10.474, -12.407, 21.231], [-6.11, -9.808, 21.234], [-10.479, -7.202, 21.247], [-6.102, -4.564, 21.216], [-1.744, -1.91, 21.261], [-4.657, -12.422, 21.227], [-9.029, -9.829, 21.215], [-4.651, -7.176, 21.235], [-9.039, -4.571, 21.256], [-4.678, -1.93, 21.257]]}}], "notes_on_the_results": {"notes": ["the search could add or remove atoms at the chemical potentials given, as if from a reservoir, and the interface energy includes what that gained; had the two crystals been their only source, with pure elements left over, the same cells would give 1.37 J/m², or less if those elements reacted in turn"]}, "run_times": ["structure search with the learned potential PET-MAD (198 atoms): 798 s on 16 vCPUs (AMD EPYC).", "r²SCAN relaxation in our DFT code (198 atoms): 348 s on 60 vCPUs (Intel Xeon).", "r²SCAN single point in our DFT code (198 atoms): 543 s on 60 vCPUs (Intel Xeon)."]}